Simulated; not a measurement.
{"formula": "Ba2MgWO6", "space_group": "Fm-3m", "property": "an insulator's gap by GW with its levels iterated, and r²SCAN's screening held", "method": {"name": "evGW₀, starting from the crystal as relaxed in r²SCAN", "program": "VASP 6.6.1; our DFT code", "as_run": ["evGW₀, by VASP on top of our DFT code's G₀W₀, on the structure that r²SCAN relaxed in our DFT code, without spin–orbit coupling or phonons. The levels in G are iterated, while the orbitals and the screening stay r²SCAN's."], "by_quantity": ["band gap, least direct gap: evGW₀"], "in_general": "The quasiparticle levels are put back into the Green's function until they reproduce themselves, while the orbitals and the screening stay r²SCAN's. That suits s and p semiconductors, and fails where r²SCAN's bands are poor. Spin–orbit coupling and phonons are left out. On nine simple solids it missed measured gaps, with phonons' effect removed, by 0.1 eV on average and 0.4 at worst. Our DFT code calculates the first step and VASP the further cycles. Our own scripts extrapolate the first step in plane waves and k-points, add the cycles' change, and interpolate onto denser bands."}, "notes": ["evGW₀, by VASP on top of our DFT code's G₀W₀, on the structure that r²SCAN relaxed in our DFT code, without spin–orbit coupling or phonons. The levels in G are iterated, while the orbitals and the screening stay r²SCAN's.", "Spin–orbit coupling on W can narrow the gap by tenths of an eV or more where its p or d states form a band edge, above all a degenerate one."], "structure": {"cell": {"a": 8.113}, "sites": [["Ba", "8c", 0.25, 0.25, 0.25], ["Mg", "4a", 0, 0, 0], ["W", "4b", 0.5, 0.5, 0.5], ["O", "24e", 0.262, 0, 0]], "relaxed_in": "r²SCAN", "starting_structure": "a measured one from the Crystallography Open Database"}, "values": {"band_gap_by_evGW₀_in_eV": 5.05, "least_direct_gap_by_evGW₀_in_eV": 5.11}, "notes_on_the_results": {"notes": ["Band gap by evGW₀: 5.05 eV, indirect, from Γ to X. The least direct gap is 5.11 eV, at X. Other k-points, in another valley or along a flat band, lie so near an edge in energy that whether the gap is direct is too close to tell.", "Between the two edge states r²SCAN gives a gap of 3.33 eV, one step of GW from it gives 4.78 and evGW₀ gives 5.05.", "One step keeps only the share Z of the correction, 0.76 at the top and 0.81 at the bottom, and iterating the levels restores part of the rest.", "Convergence: the first step is our DFT code's, extrapolated in its k-mesh and basis, with a remainder that is fitted to higher cutoffs in small cells. What the cycles add to it is VASP's, on 16 k-points with the screening cut off at 100 eV. The numerical error is about ±0.08 eV, its largest part from the first step's extrapolations."], "on_the_method": {"caveats": ["The numerical error is about ±0.08 eV, its largest part from the first step's extrapolations."], "uncertainty_of_the_calculation": {"band gap": "0.08 eV"}}}, "run_times": {"this_calculation": ["Our DFT code, G₀W₀@r²SCAN quasiparticle energies with their ground state, 5 runs (10 atoms): from 9 s (4 k-points, 343 bands, 100 eV screening cutoff) to 2.0 min (4 k-points, 1,318 bands, 260 eV screening cutoff) on 4 vCPUs (AMD EPYC), summing to 4.8 min.", "Our DFT code, G₀W₀@r²SCAN quasiparticle energies with their ground state (10 atoms, 4 k-points, 2,472 bands, 400 eV screening cutoff): 2.8 min on 16 vCPUs (AMD EPYC).", "Our DFT code, r²SCAN single point with band energies (10 atoms, 4×4×4 k-mesh, bands at 4 k-points): 2 s on 4 vCPUs (AMD EPYC)."]}}